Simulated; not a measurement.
{"formula": "WTeO6", "space_group": "R-3", "property": "Bader charges", "method": {"name": "r²SCAN, with Bader's analysis of the density", "program": "our DFT code", "known_error": "In our tests on over 100 crystals, our DFT code's and VASP's mean charges of an element differed by 0.01 e in the median, and by about 0.3 e at most, in perchlorates, where our DFT code's match a calculation with all the electrons."}, "notes": ["A Bader charge is not an oxidation state: in a salt it's usually smaller, and in an alloy it also counts how the atoms share the space.", "Our own script averages the atoms' charges, and gives any maximum of the density on a bond between two like atoms of a non-metal or metalloid to those atoms.", "The values leave out spin–orbit coupling.", "The remaining notes are on the crystal's structure and ground state.", "The gap in r²SCAN is typically 20 to 30% too narrow, by our tests."], "values": {"mean_charges_e": {"W": 3.25, "Te": 3.63, "O": -1.15}, "mean_basin_volumes_Å3": {"W": 8.5, "Te": 8.1, "O": 13.5}}, "structure": {"cell": {"a": 5.069, "c": 13.114}, "sites": [["W", "3a", 0, 0, 0], ["Te", "3b", 0, 0, 0.5], ["O", "18f", 0.0003, 0.3964, 0.2504]], "relaxed_in": "r²SCAN", "starting_structure": "a calculated one from the Alexandria database"}, "ground_state": {"method": "r²SCAN", "program": "our DFT code", "energy_above_hull_meV_per_atom": 22, "magnetic_order": "none"}, "run_times": {"this_property": ["Our DFT code, r²SCAN single point with Bader charges (8 atoms, 432 k-points): 12 s on 4 vCPUs (AMD EPYC)."]}}